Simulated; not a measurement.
{"formula": "HfZr2NiRu2Al3", "space_group": "Amm2", "property": "relaxed structure and formation energy", "method": {"name": "r²SCAN", "program": "dft", "known_error": "On alloys and other crystals with few anions or none in our tests, it missed measured formation enthalpies by 0.05 eV per atom and volumes by 1.5% on average. Its competing phases and elements may have used any of our builds. Put on one zero, their energies agreed within 0.13 meV per atom in nine of ten, but about one magnetic run in fifty ended in another state."}, "notes": ["A learned potential took the relaxation's first steps, and DFT finished it. No distortion of lower symmetry was looked for, except any that an order of spins or orbitals brings, so the crystal may be unstable against one.", "The values with spin–orbit coupling rest on a further run, with no atom moved. All the others leave it out.", "The hull is built from a list of measured and predicted phases of these elements, in the same method. Most of those were relaxed by a learned potential and then loosely by DFT, which in a few left the potential's cell as it was.", "In our tests the cohesive energies of 22 transition metals missed by 0.4 eV per atom on average, and a compound carries its elements' errors in proportion.", "The states at the Fermi level are averaged over about 0.1 eV.", "A label such as Al1 counts that element's sites, in the structure's order.", "Our list of phases has no other structure of this formula, so none was compared."], "values": {"formation_energy_eV_per_atom": -0.687, "energy_above_hull_meV_per_atom": 62, "cohesive_energy_eV_per_atom": 5.77, "band_gap_eV": 0.0, "states_at_fermi_level_per_eV_per_atom": 0.6, "unenhanced_sommerfeld_coefficient_mJ_per_K2_per_mol_of_atoms": 1.41, "density_g_per_cm3": 7.85, "volume_Å3_per_atom": 16.51, "magnetic_order": "none", "formation_energy_with_spin_orbit_eV_per_atom": -0.688, "band_gap_with_spin_orbit_eV": 0.0, "states_at_fermi_level_with_spin_orbit_per_eV_per_atom": 0.6, "dimensions_of_bonding": 3, "is_polar": true, "nearest_neighbours_Å": {"Ni–Al": 2.43, "Ru–Al": 2.72, "Hf–Ru": 2.73, "Zr–Ru": 2.75}, "neighbours": {"Hf": "4 Ru at 2.73 Å, 1 Ni at 2.88 Å, 6 Al at 3.02 Å and 2 Hf at 3.37 Å", "Zr": "4 Ru (2 at 2.75 and 2 at 2.76 Å), 1 Ni at 2.89 Å, 6 Al (2 at 3.00, 2 at 3.03 and 2 at 3.04 Å) and 2 Zr at 3.37 Å", "Ni": "6 Al (4 at 2.43 and 2 at 2.45 Å), 1 Hf at 2.88 Å and 2 Zr at 2.89 Å", "Ru": "3 Al (1 at 2.72, 1 at 2.74 and 1 at 2.76 Å), 2 Hf at 2.73 Å and 4 Zr (2 at 2.75 and 2 at 2.76 Å)", "Al1": "2 Ni at 2.45 Å (87° apart), 2 Ru at 2.72 Å, 2 Hf at 3.02 Å and 4 Zr at 3.03 Å", "Al2": "2 Ni at 2.43 Å (88° apart), 2 Ru at 2.74 and 2.76 Å, 4 Zr (2 at 3.00 and 2 at 3.04 Å), 2 Hf at 3.02 Å and 2 Al at 3.03 and 3.06 Å"}, "shortest_distances_of_other_pairs_Å": {"Ni–Ni": 3.37, "Ru–Ru": 3.37, "Hf–Zr": 3.74}, "lowest_mixture_of_other_formulas": [{"formula": "Zr6Ru5Al7", "space_group": "P6_3/mcm", "share_of_atoms": 0.357, "formation_energy_eV_per_atom": -0.745, "structure_is_by_analogy": true}, {"formula": "Zr6Ni7Al16", "space_group": "Fm-3m", "share_of_atoms": 0.23, "formation_energy_eV_per_atom": -0.683, "structure_is_from": "the Materials Project"}, {"formula": "ZrNiAl", "space_group": "P-62m", "share_of_atoms": 0.167, "formation_energy_eV_per_atom": -0.677, "structure_is_from": "the Materials Project"}, {"formula": "Hf5Ru6Al", "space_group": "Immm", "share_of_atoms": 0.143, "formation_energy_eV_per_atom": -0.861, "structure_is_from": "Alexandria"}, {"formula": "HfRu", "space_group": "Pm-3m", "share_of_atoms": 0.103, "formation_energy_eV_per_atom": -0.864, "structure_is_from": "the Materials Project"}], "energy_above_that_mixture_meV_per_atom": 62}, "structure": {"cell": {"a": 3.37, "b": 12.317, "c": 7.158}, "sites": [["Hf", "2a", 0, 0, 0], ["Zr", "4d", 0, 0.2027, 0.3957], ["Ni", "2a", 0, 0, 0.598], ["Ru", "4e", 0.5, 0.1651, 0.0974], ["Al", "2b", 0.5, 0, 0.3501], ["Al", "4e", 0.5, 0.123, 0.7216]], "relaxed_in": "r²SCAN", "before_relaxation": {"source": "a calculated one from the Open Quantum Materials Database", "space_group": "Amm2", "cell": {"a": 3.404, "b": 12.324, "c": 7.182}, "sites": [["Hf", "2a", 0, 0, 0], ["Zr", "4d", 0, 0.2021, 0.3952], ["Ni", "2a", 0, 0, 0.5993], ["Ru", "4e", 0.5, 0.1644, 0.0961], ["Al", "2b", 0.5, 0, 0.3495], ["Al", "4e", 0.5, 0.1241, 0.7215]]}}, "notes_on_the_results": {"notes": ["The formation energy is relative to hcp Hf, ω-Zr (lower in r²SCAN than its usual form), ferromagnetic fcc Ni, hcp Ru and fcc Al.", "No lower state came from starting with parallel spins."]}, "run_times": {"relaxation_and_ground_state": ["The learned potential PET-OMat, first guess at the structure, which DFT may not use (9 atoms): 9 s on 4 vCPUs (Intel Xeon).", "r²SCAN single point, 5 runs (9 atoms): from 12 s (224 k-points, light settings) to 29 s (600 k-points) on 4 vCPUs, summing to 1.7 min.", "r²SCAN relaxation (9 atoms, 256 k-points, 5 steps): 11 s on 16 vCPUs (AMD EPYC).", "r²SCAN single point with band energies (9 atoms, 288 k-points, bands at 284 k-points): 14 s on 16 vCPUs (AMD EPYC).", "r²SCAN single point with density of states (9 atoms, 144 k-points, 1,152-point k-mesh for the density of states): 8 s on 16 vCPUs (AMD EPYC).", "r²SCAN+SOC single point with density of states (9 atoms, 144 k-points, 1,152-point k-mesh for the density of states): 38 s on 16 vCPUs (AMD EPYC).", "Together these used 26 vCPU-minutes."]}}